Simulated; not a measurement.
{"formula": "Mg2Rh5SnP2", "space_group": "P4/mbm", "property": "relaxed structure and formation energy", "method": {"name": "r²SCAN", "program": "dft", "known_error": "On compounds other than oxides and halides in our tests, it missed measured formation enthalpies by 0.06 eV per atom and volumes by 1.6% on average. Its competing phases and elements may have used any of our builds. Put on one zero, their energies agreed within 0.13 meV per atom in nine of ten, but about one magnetic run in fifty ended in another state."}, "notes": ["A learned potential took the relaxation's first steps, and DFT finished it. No distortion of lower symmetry was looked for, except any that an order of spins or orbitals brings, so the crystal may be unstable against one.", "The values with spin–orbit coupling rest on a further run, with no atom moved. All the others leave it out.", "The hull is built from a list of measured and predicted phases of these elements, in the same method. Most of those were relaxed by a learned potential and then loosely by DFT, which in a few left the potential's cell as it was.", "In our tests the cohesive energies of 22 transition metals missed by 0.4 eV per atom on average, and a compound carries its elements' errors in proportion.", "The states at the Fermi level are averaged over about 0.1 eV.", "A label such as Rh1 counts that element's sites, in the structure's order.", "Our list of phases has no other structure of this formula, so none was compared.", "r²SCAN puts grey tin, the reference for Sn, about 0.1 eV per atom too far below white tin, the metal (against the real difference in Mehl et al., arXiv:2010.07168). So a metal's formation energy can be about 0.1 eV too high for each Sn atom, as our fit to measured intermetallics also finds, with a wide scatter. That changes its energy above the hull only where elemental Sn is a competing phase."], "values": {"formation_energy_eV_per_atom": -0.716, "energy_above_hull_meV_per_atom": 55, "cohesive_energy_eV_per_atom": 4.78, "band_gap_eV": 0.0, "states_at_fermi_level_per_eV_per_atom": 0.35, "unenhanced_sommerfeld_coefficient_mJ_per_K2_per_mol_of_atoms": 0.82, "density_g_per_cm3": 8.18, "volume_Å3_per_atom": 15.1, "magnetic_order": "none", "formation_energy_with_spin_orbit_eV_per_atom": -0.713, "band_gap_with_spin_orbit_eV": 0.0, "states_at_fermi_level_with_spin_orbit_per_eV_per_atom": 0.35, "dimensions_of_bonding": 3, "is_polar": false, "nearest_neighbours_Å": {"Rh–P": 2.32, "Mg–P": 2.67, "Rh–Sn": 2.74}, "neighbours": {"Mg": "3 P (1 at 2.67 and 2 at 2.85 Å) and 6 Rh (2 at 2.86 and 4 at 2.96 Å)", "Rh1": "4 P at 2.40 Å, 4 Rh at 2.76 Å and 4 Mg at 2.86 Å", "Rh2": "2 P at 2.32 Å (95° apart), 2 Sn at 2.74 Å, 4 Rh (1 at 2.76, 1 at 2.80 and 2 at 3.03 Å) and 2 Mg at 2.96 Å", "Sn": "8 Rh at 2.74 Å [cube]", "P": "6 Rh (4 at 2.32 and 2 at 2.40 Å) and 3 Mg (1 at 2.67 and 2 at 2.85 Å)"}, "shortest_distances_of_other_pairs_Å": {"Mg–Mg": 3.41, "Sn–Sn": 3.41, "Mg–Sn": 3.48}, "lowest_mixture_of_other_formulas": [{"formula": "MgRh2Sn", "space_group": "Fm-3m", "share_of_atoms": 0.4, "formation_energy_eV_per_atom": -0.668, "structure_is_from": "the Materials Project"}, {"formula": "Mg4Rh7P6", "space_group": "Im-3m", "share_of_atoms": 0.283, "formation_energy_eV_per_atom": -0.845, "structure_is_from": "the Materials Project"}, {"formula": "Rh2P", "space_group": "Fm-3m", "share_of_atoms": 0.225, "formation_energy_eV_per_atom": -0.844, "structure_is_from": "the Materials Project"}, {"formula": "Mg4Rh4P3", "space_group": "C2/c", "share_of_atoms": 0.092, "formation_energy_eV_per_atom": -0.817, "structure_is_from": "our own calculations"}], "energy_above_that_mixture_meV_per_atom": 55}, "structure": {"cell": {"a": 9.407, "c": 3.412}, "sites": [["Mg", "4g", 0.1726, 0.6726, 0], ["Rh", "2c", 0, 0.5, 0.5], ["Rh", "8j", 0.0738, 0.2155, 0.5], ["Sn", "2a", 0, 0, 0], ["P", "4g", 0.3736, 0.8736, 0]], "relaxed_in": "r²SCAN", "before_relaxation": {"source": "a calculated one from the Alexandria database", "space_group": "P4/mbm", "cell": {"a": 9.481, "c": 3.443}, "sites": [["Mg", "4g", 0.1727, 0.6727, 0], ["Rh", "2c", 0, 0.5, 0.5], ["Rh", "8j", 0.0736, 0.2153, 0.5], ["Sn", "2a", 0, 0, 0], ["P", "4g", 0.3735, 0.8735, 0]]}}, "notes_on_the_results": {"notes": ["Through its 3 P, Mg shares edges with 1 Mg and 2 Rh, and corners with 4 Mg (Mg–P–Mg 126°) and 14 Rh. Through its 4 P, Rh1 shares edges with 4 Mg and 6 Rh, and corners with 4 Mg and 8 Rh (Rh–P–Rh 137°). Through its 2 P, Rh2 shares edges with 2 Rh, and corners with 6 Mg and 6 Rh (Rh–P–Rh 95 to 145°). That count leaves out Sn.", "The formation energy is relative to hcp Mg, fcc Rh, grey Sn and black P (measured enthalpies usually start from red P or else from white P, which lies higher).", "No lower state came from starting with parallel spins."]}, "run_times": {"relaxation_and_ground_state": ["The learned potential PET-MAD, first guess at the structure, which DFT may not use (20 atoms): 19 s on 4 vCPUs (AMD EPYC).", "r²SCAN single point, 4 runs (20 atoms): from 31 s (108 k-points, light settings) to 67 s (108 k-points, spin-polarised, light settings) on 4 vCPUs (Intel Xeon), summing to 3.1 min.", "r²SCAN single point (20 atoms, 288 k-points): 21 s on 16 vCPUs (Intel Xeon).", "r²SCAN relaxation (20 atoms, 126 k-points, 4 steps): 16 s on 16 vCPUs (Intel Xeon).", "r²SCAN single point with band energies (20 atoms, 144 k-points, bands at 102 k-points): 27 s on 16 vCPUs (Intel Xeon).", "r²SCAN single point with density of states (20 atoms, 81 k-points, 648-point k-mesh for the density of states): 26 s on 16 vCPUs (Intel Xeon).", "r²SCAN+SOC single point with density of states (20 atoms, 81 k-points, 648-point k-mesh for the density of states): 1.9 min on 16 vCPUs (Intel Xeon).", "Together these used 68 vCPU-minutes."]}}